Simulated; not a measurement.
{"formula": "Ba2Au3Bi", "space_group": "Fmmm", "property": "optical response and colour of a metal", "method": {"name": "r²SCAN", "program": "dft", "known_error": "In our tests on 21 metals, its reflectance near 633 nm missed the measured one by 4 percentage points in the median, but by 19 to 28 in copper, TiN and AuAl₂, and in an earlier test by 38 in VN."}, "notes": ["The spectrum is that of independent particles, without local fields or spin–orbit coupling. The free electrons' damping isn't calculated, but taken as 0.1 eV. The transitions between bands are smeared by 0.1 eV, and their lifetimes, which would smooth peaks and dips, are left out.", "A reflectance is a flat surface's at normal incidence, and the colour is that of its mirror reflection in daylight. They and ε are means over polarisations. The film is free-standing and has that mean ε, and the sunlight is AM1.5G. The sphere is far smaller than the wavelength, and a value for a range is a mean over photon energy.", "r²SCAN puts the filled d bands of Au too high, so any transitions from them begin too low, in a true metal by some tenths of an eV.", "The lowest plasmon is taken as the first energy at which ε₁ rises through zero with an ε₂ under 2, or under 5 if that zero is sharp. The strongest peak of energy loss can lie far higher. Over 8 eV ε₁ often grazes zero, so the plasmon can be many eV wide, and another zero could have counted. Its energy hasn't been tested against measurement."], "values": {"unscreened_plasma_energy_of_free_electrons_eV": 2.69, "least_unscreened_plasma_energy_over_polarisations_eV": 0.9, "polarisation_of_plasmon_and_onset": "along c", "lowest_plasmon_eV": 9.84, "interband_onset_eV": null, "reflectance_percent": {"450 nm": 39, "550 nm": 39, "633 nm": 46, "650 nm": 49}, "permittivity_at_633_nm": {"ε1": -0.88, "ε2": 11}, "interband_ε2": {"0.5 eV": 14, "0.75 eV": 26, "1 eV": 16, "1.25 eV": 19, "1.5 eV": 16, "2 eV": 10, "3 eV": 8.3, "5 eV": 5.7}, "plasmonic_quality_−ε1/ε2_at_633_nm": 0.08, "colour_CIELAB": {"L*": 69, "a*": 5, "b*": 1, "C*": 5}, "sunlight_absorbed_by_an_opaque_piece_percent": 54, "daylight_through_a_10_nm_film_percent": 43, "width_of_hyperbolic_range_eV": 0.07, "absorption_of_a_small_sphere_in_water_um2_per_um3": {"400 to 700 nm": 20, "700 to 1350 nm": 5.2}, "mean_interband_ε2_from_800_to_2500_nm": 19}, "structure": {"cell": {"a": 8.881, "b": 9.813, "c": 17.035}, "sites": [["Ba", "8f", 0.25, 0.25, 0.25], ["Ba", "8g", 0.2366, 0, 0], ["Au", "8i", 0, 0, 0.1643], ["Au", "16m", 0, 0.2445, 0.0814], ["Bi", "8i", 0, 0, 0.3355]], "relaxed_in": "r²SCAN", "starting_structure": "a calculated one from the Alexandria database"}, "ground_state": {"method": "r²SCAN", "program": "dft", "energy_above_hull_meV_per_atom": 45, "magnetic_order": "none"}, "notes_on_the_results": {"notes": ["The free electrons' plasma energy is 2.69 eV (0.9 along a, 3.2 along b and 3.2 along c). The plasmon is given for light polarised along c, where the crystal conducts best. That polarisation's ε₁ first rises through zero at 0.51 eV, but with an ε₂ of 27 that is too damped to count as a plasmon. The lowest zero that is sharp, or has little loss, is the plasmon at 9.84 eV.", "Up to 8 eV, the mean ε₂ of the transitions between bands has local peaks of 26 at 0.8 eV and 20 at 1.3 eV. For light polarised along c, the ε₂ of the transitions between bands is already over 1 at 0.3 eV, the lowest energy that is looked at, so no onset is given. A clear window, in which it stays under 1 just above the plasmon, is looked for only where the plasmon lies under 5 eV.", "At 633 nm, by axis, ε is 4.7 + 9.1i along a, −4.1 + 14i along b and −3.2 + 9.5i along c. Depending on the polarisation, it reflects 35% along a, 54% along b and 50% along c, a contrast of 20 points by the unrounded values.", "The absorption of a small sphere of it in water has no strong, clear peak between 0.5 and 5 eV, but rises to 72 μm² per μm³ by 5 eV. The sphere's plasmon needs ε₁ near −3.5 and a small ε₂.", "From 0.3 eV, the lowest energy that is looked at, to 0.37 eV the crystal is hyperbolic: ε₁ is negative for one polarisation and positive for another, and in both larger in size than ε₂. The loss matters least at 0.31 eV, where ε is 5.5 + 3.4i along a, −54 + 40i along b and −61 + 41i along c. Its upper end is set by the negative ε₁, and just beyond it ε is −29 + 30i along c."]}, "run_times": {"this_property": ["r²SCAN single point with independent-particle optics (12 atoms, 189 k-points, 213 bands, k·p interpolation between the k-points): 4.5 min on 4 vCPUs (AMD EPYC)."]}}